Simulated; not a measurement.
{"formula": "BaTiO3", "space_group": "Amm2", "property": "vacancy", "of": {"defect": "O vacancy", "site": ["O", "4e", 0.5, 0.243, 0.2713], "charge": 0}, "method": {"name": "r²SCAN supercell, relaxed in a fixed cell", "program": "dft", "known_error": "In 25 pure metals the vacancy's energy was 0.3 eV from the measured one on average and up to 1.1 eV off, and O's in twelve oxides 0.8 eV and up to 1.9; no alloy or metallic compound was checked, and of magnetic compounds only two oxides, whose O vacancies were 0.3 and 0.9 eV too high."}, "notes": ["It is in a supercell of 80 atoms that repeats every 11.3 Å.", "In the compound the chemical potential of O is at most its element's, and wherever it is lower, the vacancy costs less by as much.", "This functional tends to spread electrons that may really be localised, with a distortion and a deep level, and no starting structure was made to localise one.", "Only the neutral defect was calculated, though in a crystal with a gap a charged one may cost less.", "An element's sites are numbered in the order in which the structure lists them.", "The remaining notes are on the crystal's structure and ground state.", "The gap in r²SCAN is typically 20 to 30% too narrow, by our tests."], "caution": "Some of these results are doubtful; see the notes after them.", "values": {"formation_energy_with_its_atom_put_in_its_element_eV": 5.68, "the_same_with_no_atom_moved_eV": 6.46, "element_as": "O₂ molecules", "change_of_net_moment_muB": null}, "structure": {"cell": {"a": 3.963, "b": 5.716, "c": 5.749}, "sites": [["Ba", "2a", 0, 0, 0], ["Ti", "2b", 0.5, 0, 0.4844], ["O", "2a", 0, 0, 0.5181], ["O", "4e", 0.5, 0.243, 0.2713]], "relaxed_in": "r²SCAN", "starting_structure": "a measured one from the Crystallography Open Database"}, "ground_state": {"method": "r²SCAN", "program": "dft", "energy_above_hull_meV_per_atom": 0, "magnetic_order": "none"}, "notes_on_the_results": {"notes": ["Of the sites that DFT relaxed, the cheapest is O2.", "Relaxing moves the nearest atoms: 2 Ti by 0.16 to 0.38 Å outwards. The only distance that shortens by 0.4 Å or more, to under 3.6 Å, is O–Ti, from 2.21 to 1.79 Å.", "It has a moment of 1.27 μB. This cell's electrons don't divide between the spins in whole numbers, as a lone defect's would, so its moment is unsure. The crystal's gap in r²SCAN is 2.66 eV, and the vacancy leaves 2.0 electrons in the conduction band or near it. Electrons or holes crowd the band of so small a cell, and an estimate of that, 0.02 eV, has been taken off the energy. Even so, the vacancy's energy can lie 0.5 eV from a lone one's.", "A learned potential (PET-OMat) gave DFT its first guesses, and found no other low minimum by pushing the atoms around this vacancy. From the undistorted crystal, DFT reached the same energy. Also relaxed: O1, 0.16 eV higher (its largest move is Ti's 0.25 Å and its highest filled level lies about 2.6 eV above the valence band)."]}, "run_times": {"this_property": ["The learned potential PET-OMat, relaxations of a supercell with a vacancy (79 atoms, 2 defect positions): 43 s on 16 vCPUs (Intel Xeon).", "r²SCAN relaxation in a fixed cell, 7 runs (8 k-points): from 33 s (80 atoms, 6 steps) to 1.7 min (79 atoms, spin-polarised, 7 steps) on 16 vCPUs (AMD EPYC), summing to 8.3 min.", "r²SCAN single point, 12 runs (79 atoms, spin-polarised): from 36 s (8 k-points) to 73 s (16 k-points) on 16 vCPUs (AMD EPYC), summing to 9.7 min.", "r²SCAN single point, 2 runs (5 atoms): 5 s (128 k-points) and 7 s (256 k-points) on 4 vCPUs (AMD EPYC).", "Together these used 5.0 vCPU-hours.", "Its runs, timed or not, include those on the perfect crystal, but not any shared ones behind its element's energy."]}}